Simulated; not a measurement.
{"formula": "HfSiO4", "space_group": "I4_1/amd", "property": "point defect", "of": {"defect": "Hf on Si's site"}, "method": {"name": "DD-RSH-CAM supercell at one k-point, with the atoms held where r²SCAN left them after a search in PBEsol, and corrected for its size", "program": "VASP 6.6.1, with our DFT code for the band gap and the permittivities, and pydefect 0.10.1 for the correction", "known_error": "This sort of defect wasn't checked systematically, but donors' levels deeper than 0.1 eV were 0.4 eV from measured ones on average, and anion vacancies' 0.2 eV."}, "notes": ["Charges from +2 to −4 were calculated, in a supercell of 96 atoms whose images lie 11.1 Å apart. There, at one k-point, VASP relaxed 22 defect structures with PBEsol, and then, with r²SCAN, the best at each charge that the defect held. A relaxation stops, often at its first step in the second functional, once it is predicted to gain under 4 meV more in the first or 8 meV in the second, and that gain is counted. One that runs out of steps may have up to 50 meV left. The size correction (after Kumagai and Oba) uses a static permittivity of 11.6.", "Where Hf has a partly filled d or f shell, its levels are less sure, since its structures and spins are r²SCAN's, and a hybrid too can misplace such a shell.", "An electron that might trap itself beside it wasn't sought. This Hf has no valence electron left to give once the defect's charge is 0, so at +2 the further holes are on the host's atoms, some of which may have formed a new bond. Only the nearest neighbours are listed, so longer bonds may be left out.", "The remaining notes are on the crystal's structure and ground state.", "The gap in r²SCAN is typically 20 to 30% too narrow, by our tests."], "caution": "Some of these results are doubtful; see the notes after them.", "values": {"host_band_gap_eV": 8.95, "stable_charges": null, "transition_levels": [{"charges": "+2/0", "above_valence_band_eV": null, "below_conduction_band_eV": null}, {"charges": "0/-2", "above_valence_band_eV": 7.76, "below_conduction_band_eV": 1.19}, {"charges": "-2/-4", "above_valence_band_eV": 8.32, "below_conduction_band_eV": 0.63}]}, "structure": {"origin_choice": 2, "cell": {"a": 6.582, "c": 5.971}, "sites": [["Hf", "4a", 0, 0.75, 0.125], ["Si", "4b", 0, 0.25, 0.375], ["O", "16h", 0, 0.0654, 0.1949]], "relaxed_in": "r²SCAN", "starting_structure": "a measured one from the Crystallography Open Database"}, "ground_state": {"method": "r²SCAN", "program": "our DFT code", "energy_above_hull_meV_per_atom": 0, "magnetic_order": "none"}, "notes_on_the_results": {"notes": ["VASP then ran DD-RSH-CAM on seven of the defect's structures and on the perfect cell, with the atoms held. Those are the states that were stable in r²SCAN or might become so, and the hybrid hasn't tested any other charge. The valence-band top is the perfect cell's highest level, moved by r²SCAN's step from its k-point to the true top, and the gap of 8.9 eV is DD-RSH-CAM's by our DFT code. These values leave out spin–orbit coupling, which hardly changes the ground state's gap. DD-RSH-CAM's share of exact exchange falls from 100% at short range to 27% at long range, which is the inverse of the crystal's electronic permittivity, and is half way between at 0.3 Å. Where a band edge is made of d levels whose shell isn't full, DD-RSH-CAM's gap can be far too wide: by 1 to 3 eV in the monoxides from MnO to NiO (Liu et al., 2020, J. Phys.: Condens. Matter 32, 015502). In our tests it is 0.7 eV too wide in TiO₂, whose shell is empty, and in LiCoO₂, whose cobalt has no moment, it is 6.5 eV where HSE06 gives 4.2.", "The study in r²SCAN has these doubts. A hole traps itself beside it by 0.21 eV, and in the perfect crystal by 0.36 eV, so the defect hardly binds it, and the energy and levels at a charge of +1 aren't counted. The hybrid ran only on its structures, so a level beside a charge of +1 isn't settled here either.", "As the Fermi level rises through the gap, the defect's charge seems to go from +2 to 0, then −2, then −4. (+2/0) isn't settled, and came out 1.10 eV above the valence-band top and 7.85 eV below the conduction-band bottom. It takes more than one electron at once (negative U), and there the charge +1 lies 0.23 eV higher. (0/−2) lies 7.76 eV above the valence-band top and 1.19 eV below the conduction-band bottom. It takes more than one electron at once (negative U), and there the charge −1 lies 0.25 eV higher. (−2/−4) lies 8.32 eV above the valence-band top and 0.63 eV below the conduction-band bottom. It takes more than one electron at once, but there the charge −3 lies 0.03 eV higher, so near that a negative U isn't shown.", "Counting from the valence-band top, the study from r²SCAN's energies, in HSE06's gap of 7.2 eV, has (+1/0) at 0.21 eV; (0/−2) at 6.51 eV; (−2/−3) at 7.09 eV; (−3/−4) at 7.11 eV. That puts (+1/0) 7.04 eV, (0/−2) 0.74 eV, (−2/−3) 0.16 eV and (−3/−4) 0.13 eV below HSE06's conduction-band bottom. Not all of that study's levels are settled.", "At a charge of 0, it has 4 O at 1.88 Å, where Si had 4 O at 1.62 Å. At a charge of −2, it has 4 O at 1.90 to 2.02 Å, where Si had 4 O at 1.62 Å, and lies 0.4 Å off the site. At a charge of +2, it has 5 O at 1.88 to 2.23 Å, where Si had 4 O at 1.62 Å, and lies 1.1 Å off the site, and one O atom has moved 0.9 Å off its site. At a charge of −4, it has 4 O at 1.95 to 2.10 Å, where Si had 4 O at 1.62 Å, and lies 0.6 Å off the site, and 3 O atoms have moved 0.6 to 0.7 Å away from the defect's site.", "At a charge of +1, DD-RSH-CAM leaves a force of 1.6 eV/Å, net of any in the perfect cell, on an atom of a localised state that misses being stable by 0.23 eV, so that state might gain up to some tenths of an eV by relaxing.", "In the study in r²SCAN, but for the move of the conduction-band bottom to HSE06's, the last electron at a charge of −2 and −4 is bound hardly more deeply, if at all, than one that traps itself in the perfect crystal, which gains 0.55 eV with its self-interaction avoided. So it may belong or pass to the host, and those charges may not be stable."]}, "run_times": {"this_property": ["Our DFT code, r²SCAN DFPT permittivity and Born charges with their ground state (12 atoms, 4×4×4 k-mesh): 58 s on 4 vCPUs (AMD EPYC).", "Our DFT code, RPA@r²SCAN dielectric matrix at one q-point with its ground state (12 atoms, 4 k-points, 1,161 empty bands, 150 eV screening cutoff): 16 s on 16 vCPUs (AMD EPYC).", "Our DFT code, DD-RSH-CAM single point (12 atoms, 45 k-points): 24 s on 16 vCPUs (AMD EPYC).", "Our DFT code, DD-RSH-CAM's screened stand-in single point with band energies (12 atoms, 45 k-points, bands at 4 k-points): 40 s on 16 vCPUs (AMD EPYC).", "Our DFT code, r²SCAN single point (12 atoms, 4×4×4 k-mesh): 5 s on 4 vCPUs (AMD EPYC).", "Our DFT code, HSE06 single point with band energies (12 atoms, 45 k-points, bands at 4 k-points): 83 s on 16 vCPUs (Intel Xeon).", "Our DFT code, r²SCAN single point with band energies (12 atoms, 192 k-points, bands at 4 k-points): 13 s on 4 vCPUs (Intel Xeon).", "Our DFT code, r²SCAN DFPT Γ-point phonons, permittivity and Born charges with their ground state (12 atoms, 4×4×4 k-mesh): 2.5 min on 16 vCPUs (AMD EPYC).", "pydefect, finite-size charge corrections, 35 runs: 2 to 4 s each on 4 vCPUs (AMD EPYC), summing to 89 s.", "Its runs, timed or not, include those on the perfect crystal, and the semilocal search for the defect's structures."]}}